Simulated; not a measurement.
{"material": "amorphous Si₈₀Al₂₀ oxide", "family": "silicate glasses and oxynitrides", "design": {"base": "Si", "second": "Al", "second_percent": 20, "third": null, "third_percent": 0, "fourth": null, "fourth_percent": 0, "nitrogen": 0}, "nominal_atomic_percent": {"Al": 6.9, "O": 65.52, "Si": 27.59}, "method": "One cell of this glass, which learned potentials quenched from the melt and DFT then relaxed. One cell's values scatter about the glass's. Springs kept the hot anions from pairing. So fast a quench leaves more disorder than a real glass has, and the composition may really crystallise or unmix. VASP then calculated the cells in r²SCAN+rVV10 at one k-point, without spin. A cell counts as relaxed if no force is over 0.15 eV/Å. A learned potential proposes how the ions follow a strain or a field, and directions in which it slides are pinned. That can leave one cell's modulus a fifth too high. The moduli are Voigt's averages, an upper bound. Neighbours are counted within 1.32 times the cation's usual distance to its three nearest anions, and their means are over the cations. The mean bond length averages each kind of bond's median. The formation energy is from the elements' crystals and molecules, whose runs had their own cutoff and k-meshes, with no correction. The electrons' responses are plain r²SCAN's. The spectrum is of independent electrons on a finer mesh, with the empty bands raised by HSE06's shift. Tauc's line is fitted where α is 30,000 to 200,000 per cm, and no gap is given where it ends well below the cells' lowest transitions. The index is at 633 nm, from ε∞ in a finite field, with that spectrum's dispersion.", "check_against_measurements": {"summary": "Against measurements on dense films and bulk glasses of oxides and oxynitrides, this method's mean error, and its root-mean-square error in a change, were: density 1% low and 5% (45 cases); Young's modulus 18% low and 21% (29 cases); index 1% high and 3% (34 cases); dielectric constant κ 3% low and 37% (76 cases); Tauc gap 13% low and 23% (31 cases, and 1 with no value). Over amorphous materials of all sorts, they were 1% high and 2% for 50 bond lengths, and 1% high and 13% for 53 coordination numbers. No formation energy or thermal conductivity was compared.", "properties": {"density": {"bar": "met", "least_change_taken_as_resolved": "12%"}, "Young's modulus": {"bar": "missed, with an error in a change of 21% (23% among films), against a bar of 11% and 64% for predicting no change", "least_change_taken_as_resolved": "26%"}, "refractive index": {"bar": "missed, with an error in a change of 4.1% among films, against a bar of 3.5% and 19% for predicting no change", "least_change_taken_as_resolved": "7%"}, "dielectric constant κ": {"bar": "missed, with an error in a change of 37% (45% among films), against a bar of 15% and 90% for predicting no change", "least_change_taken_as_resolved": "45%"}, "Tauc gap": {"bar": "missed, with an error in a change of 23%, against a bar of 9% and 39% for predicting no change", "least_change_taken_as_resolved": "26%"}, "mean bond length": {"bar": "missed, with an error in a change of 2.7% among films, against a bar of 2% and 22% for predicting no change", "least_change_taken_as_resolved": "4%"}, "mean coordination number": {"bar": "missed, with an error in a change of 13% (15% among films), against a bar of 10% and 69% for predicting no change", "least_change_taken_as_resolved": "17%"}}}, "atoms_in_the_cell": {"Al": 6, "O": 65, "Si": 28}, "density_g_per_cm3": 2.301, "youngs_modulus_gpa": 70.676, "mean_coordination": 4.059, "mean_bond_length_angstrom": 1.644, "formation_energy_ev_per_atom": -2.993, "static_dielectric_constant": 4.332, "refractive_index": 1.485, "tauc_gap_ev": 6.876, "bulk_modulus_gpa": 42.716, "shear_modulus_gpa": 28.865, "electronic_dielectric_constant": 2.18, "hse06_gap_between_levels_at_gamma_ev": 5.905, "failures": [], "structure_from_the_learned_potential": {"cubic_cell_side_angstrom": 11.314, "positions_angstrom": {"Al": [[7.71, 10.227, 8.679], [6.672, 7.912, 4.304], [3.463, 11.271, 1.371], [1.284, 7.111, 9.624], [0.957, 3.708, 9.266], [4.808, 9.944, 3.803]], "O": [[7.616, 0.679, 3.083], [8.192, 7.665, 3.526], [9.1, 2.115, 4.734], [6.41, 9.806, 9.755], [3.754, 2.768, 7.554], [2.659, 0.941, 5.963], [0.196, 11.158, 8.655], [9.755, 8.277, 1.33], [9.174, 10.38, 5.057], [7.819, 2.38, 10.721], [1.168, 5.714, 4.525], [8.814, 5.898, 1.723], [4.51, 5.4, 9.943], [4.151, 10.189, 5.376], [11.296, 3.351, 4.474], [4.892, 6.407, 1.152], [1.912, 5.269, 9.06], [10.662, 4.221, 8.9], [3.465, 4.375, 0.749], [7.151, 7.788, 1.152], [3.124, 1.954, 1.31], [8.159, 3.425, 1.797], [1.209, 2.276, 7.715], [6.938, 10.665, 0.901], [6.049, 7.051, 5.663], [11.205, 9.256, 6.223], [10.037, 1.907, 7.944], [3.582, 6.614, 4.992], [9.705, 4.089, 6.459], [7.852, 0.641, 8.726], [4.209, 5.936, 7.44], [2.299, 3.568, 5.544], [0.51, 8.525, 8.636], [1.199, 2.725, 10.677], [4.932, 8.893, 0.485], [7.456, 9.675, 7.047], [4.602, 11.272, 0.012], [1.621, 7.346, 6.585], [6.111, 1.906, 1.337], [0.411, 7.189, 11.085], [1.959, 3.788, 2.875], [5.158, 4.614, 5.384], [9.322, 9.59, 8.99], [5.78, 2.193, 9.054], [0.345, 10.414, 3.887], [6.145, 4.274, 0.279], [7.169, 0.625, 5.676], [5.303, 8.268, 3.052], [4.308, 0.221, 7.82], [4.505, 3.545, 3.05], [2.942, 7.466, 9.28], [6.609, 9.671, 4.56], [2.904, 10.212, 2.781], [2.314, 9.902, 7.179], [6.655, 5.101, 3.201], [11.221, 0.511, 6.081], [1.792, 8.278, 4.152], [0.919, 8.854, 1.776], [1.983, 0.146, 0.313], [9.089, 4.649, 3.997], [8.041, 3.361, 8.377], [6.585, 2.756, 4.364], [5.052, 11.288, 2.658], [11.141, 9.706, 10.885], [3.328, 1.728, 9.849]], "Si": [[3.279, 3.422, 2.03], [1.153, 8.806, 7.099], [2.511, 2.402, 6.614], [1.364, 4.122, 4.331], [9.775, 3.557, 4.94], [6.47, 0.464, 1.965], [8.518, 7.476, 1.963], [3.483, 6.01, 8.871], [8.19, 4.777, 2.677], [11.191, 8.467, 0.619], [3.434, 10.929, 6.574], [2.3, 1.615, 11.093], [5.709, 4.03, 4.002], [4.787, 5.124, 0.19], [10.824, 9.824, 9.326], [5.753, 10.17, 11.143], [4.352, 1.654, 8.62], [2.032, 6.976, 5.041], [5.574, 7.819, 1.463], [1.47, 9.49, 3.132], [10.767, 10.485, 5.252], [4.8, 6.095, 5.932], [11.308, 1.048, 7.592], [7.394, 2.072, 9.176], [7.624, 10.379, 5.656], [9.591, 3.47, 7.955], [7.072, 3.008, 0.665], [7.625, 1.552, 4.447]]}}, "structure_relaxed_by_dft": {"cubic_cell_side_angstrom": 11.279, "positions_angstrom": {"Al": [[7.694, 10.184, 8.646], [6.642, 7.895, 4.289], [3.464, 11.239, 1.359], [1.28, 7.089, 9.603], [0.944, 3.709, 9.255], [4.761, 9.912, 3.774]], "O": [[7.604, 0.66, 3.069], [8.161, 7.649, 3.513], [9.074, 2.101, 4.729], [6.402, 9.738, 9.716], [3.761, 2.773, 7.541], [2.657, 0.95, 5.951], [0.22, 11.142, 8.641], [9.707, 8.282, 1.317], [9.143, 10.361, 5.031], [7.839, 2.371, 10.682], [1.13, 5.702, 4.502], [8.796, 5.888, 1.707], [4.524, 5.394, 9.901], [4.143, 10.159, 5.361], [11.272, 3.312, 4.461], [4.844, 6.367, 1.162], [1.906, 5.258, 9.048], [10.622, 4.236, 8.886], [3.462, 4.318, 0.709], [7.107, 7.748, 1.142], [3.097, 1.918, 1.319], [8.156, 3.406, 1.799], [1.207, 2.298, 7.695], [6.922, 10.603, 0.889], [6.021, 7.029, 5.638], [11.166, 9.237, 6.205], [10.005, 1.915, 7.946], [3.557, 6.568, 4.956], [9.687, 4.081, 6.44], [7.812, 0.632, 8.683], [4.179, 5.923, 7.408], [2.308, 3.579, 5.524], [0.511, 8.506, 8.62], [1.161, 2.705, 10.654], [4.892, 8.86, 0.48], [7.44, 9.626, 7.018], [4.601, 11.242, 11.272], [1.606, 7.308, 6.579], [6.111, 1.89, 1.311], [0.397, 7.162, 11.057], [1.951, 3.788, 2.851], [5.144, 4.584, 5.368], [9.307, 9.571, 8.963], [5.757, 2.186, 9.08], [0.351, 10.406, 3.872], [6.154, 4.267, 0.28], [7.128, 0.622, 5.664], [5.271, 8.237, 3.043], [4.302, 0.22, 7.81], [4.494, 3.524, 3.025], [2.936, 7.456, 9.269], [6.577, 9.648, 4.533], [2.915, 10.173, 2.78], [2.306, 9.871, 7.159], [6.637, 5.093, 3.181], [11.186, 0.53, 6.068], [1.786, 8.271, 4.17], [0.921, 8.81, 1.786], [1.979, 0.113, 0.306], [9.072, 4.642, 3.987], [7.998, 3.359, 8.339], [6.567, 2.738, 4.329], [5.038, 11.252, 2.635], [11.116, 9.698, 10.868], [3.293, 1.73, 9.822]], "Si": [[3.266, 3.396, 2.012], [1.145, 8.776, 7.081], [2.516, 2.416, 6.599], [1.359, 4.112, 4.31], [9.755, 3.542, 4.926], [6.462, 0.45, 1.947], [8.485, 7.462, 1.948], [3.479, 6.002, 8.847], [8.177, 4.767, 2.665], [11.154, 8.448, 0.624], [3.427, 10.897, 6.562], [2.263, 1.594, 11.062], [5.692, 4.015, 3.979], [4.782, 5.094, 0.18], [10.809, 9.808, 9.308], [5.732, 10.122, 11.092], [4.338, 1.652, 8.613], [2.011, 6.948, 5.03], [5.53, 7.781, 1.457], [1.47, 9.465, 3.132], [10.735, 10.471, 5.235], [4.778, 6.066, 5.906], [0.0, 1.066, 7.579], [7.374, 2.067, 9.147], [7.593, 10.344, 5.631], [9.556, 3.481, 7.94], [7.079, 2.996, 0.657], [7.604, 1.537, 4.431]]}}, "run_times": ["melt and quench on the learned potential PET-MAD-S 1.6 (with VASP's single points, to correct its pressure), 5 runs (96 to 104 atoms): 5,149 to 7,166 s each on 4 vCPUs (AMD EPYC).", "r²SCAN+rVV10 relaxation in VASP, 6 runs (96 to 104 atoms): 225 to 411 s each on 16 vCPUs (AMD EPYC, Intel Xeon).", "r²SCAN response to a field in VASP, 4 runs (96 to 104 atoms): 1,083 to 2,216 s each on 16 vCPUs (AMD EPYC).", "r²SCAN response to a field in VASP (again, by damped steps, as the Born charges had missed their sum rule), 2 runs (96 to 104 atoms): 1,310 to 2,648 s each on 16 vCPUs (AMD EPYC).", "r²SCAN+rVV10 force constants in VASP, 4 runs (96 to 104 atoms): 459 to 755 s each on 16 vCPUs (AMD EPYC).", "r²SCAN+rVV10 elastic constants in VASP, 6 runs (96 to 104 atoms): 609 to 1,223 s each on 16 vCPUs (AMD EPYC, Intel Xeon).", "HSE06 levels in VASP, 4 runs (96 to 104 atoms): 126 to 217 s each on 16 vCPUs (AMD EPYC).", "r²SCAN optical spectrum in VASP, 4 runs (96 to 104 atoms): 370 to 792 s each on 16 vCPUs (AMD EPYC, Intel Xeon).", "melt and quench on the learned potential PET-MAD-S 1.6 (104 atoms): 3,720 s on 4 vCPUs (Intel Xeon)."]}